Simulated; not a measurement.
{"material": "amorphous Y₀.₆Ga₀.₄O₁.₅ on monolayer MoTe₂", "family": "amorphous insulators on monolayer channels", "design": {"channel": "MoTe2", "host": "Y", "guest": "Ga", "share": 0.4, "nitrogen": 0}, "what": "band alignment of amorphous Y₀.₆Ga₀.₄O₁.₅ and monolayer MoTe₂, as the mean of 15 stacks", "method": "A stack is periodic, with one perfect trigonal prismatic sheet of 12 formula units between the two faces of a film of the insulator. The film was melted and quenched alone by the learned potential PET-MAD, with every mass set to 25 u, and four hydrogens on each face, which extra anions balance (two H₂O in an oxide). Restraints kept it within 21 Å, the anions apart, and each hydrogen on an anion near its face. That potential, with D3's dispersion, laid the sheet on the film and set the stack's height. Then r²SCAN+rVV10 relaxed its atoms for up to about eight steps at Γ, and r²SCAN at one other k-point lined up the sheet and the film's middle by the potentials at their atoms. The insulator's edges are medians over 6 cells of the glass alone, which PET-MAD quenched and r²SCAN relaxed. They are from PBE0 with 1/ε∞ of exact exchange, in one snapshot of PET-MAD's zero-point and 300 K vibrations. The sheet is cut from the 2H crystal, as r²SCAN+rVV10 relaxes that. Its edges are the free sheet's in HSE06, each moved as spin–orbit coupling moves r²SCAN's. The code is our DFT code, but for the crystal, the spin–orbit shifts and the glass's ε∞, which are VASP's. The optical permittivity is from r²SCAN in VASP.", "check_against_measurements": {"summary": "This method failed its check, against 20 barriers for holes by photoemission on MoS₂ and WS₂ of one or more layers. A change of insulator was 1.31 eV off (root mean square), where 0.5 was allowed and predicting no change gives 1.28. The values were 1.0 eV off, and the worst, one each of TiO₂ and ZnO, 2.5 eV. Three changes of channel on silica were 0.95 eV off, against 0.57. Six conduction edges by internal photoemission were from 0.4 eV too low to 1.4 eV too high. These figures are from before hydrogen was tethered to the anions in the melt. The channel's gap, which the barrier for electrons subtracts, is unchecked, as are the density, the permittivity and the bonds.", "properties": {}}, "caveats": ["The barriers rest on the dipoles of the film's faces, which the potential and the assumed amount of hydrogen set, and the standard errors leave that out. The potential feels no long-range field, and nothing keeps a film unpolarised. So a stack's barriers are for the film's middle, between faces whose own can differ by 2 eV. An insulator that is grown on a sheet may meet it quite differently, and its screening of the sheet's gap isn't included.", "A stack has a gap if r²SCAN gives it over 0.3 eV at its one k-point. The others are averaged in, and the mean is unsound if they are the majority.", "By our own rule, a cell is partly crystallised if its cations' strongest Bragg peak is over half a perfect crystal's. Glassy ones have 0.15 to 0.4 of it, and some lie between.", "The hybrid's gaps of these glasses can miss those of real films by about 2 eV either way. Silica's is 9.9 eV against a measured 8.9 (Afanas'ev and Stesmans, 2000).", "The quick quench leaves defects in some films, such as molecules of water, or silicon with under four anions."], "percent_of_stacks_with_a_gap": 100.0, "channel_gap_ev": 1.373, "values": {"electron_barrier_ev": 1.876, "hole_barrier_ev": 2.233, "insulator_gap_ev": 5.482, "density_g_cm3": 5.062, "optical_permittivity": 3.655}, "standard_errors_of_sampling": {"electron_barrier_ev": 0.088, "hole_barrier_ev": 0.08, "insulator_gap_ev": 0.059, "density_g_cm3": 0.038, "optical_permittivity": 0.024}, "standard_deviation_between_stacks_ev": 0.291, "with_the_glass_edges_from": {"r2scan": {"electron_barrier_ev": 1.25, "hole_barrier_ev": 1.053}, "hse06": {"electron_barrier_ev": 1.56, "hole_barrier_ev": 1.792}, "dielectric_dependent_pbe0_at_rest": {"electron_barrier_ev": 1.989, "hole_barrier_ev": 2.352}}, "partly_crystallised_but_counted_with_the_rest": {"stacks": "0 of 15", "cells_of_the_glass": "0 of 6"}, "estimate_for_four_sheets": {"how": "No such stack was calculated. Four free sheets' edges are placed by the potentials at their outermost sheet's atoms, in the monolayer's line-up. They are from a 6×6 k-mesh, which can widen the gap by about 0.1 eV.", "electron_barrier_ev": 1.896, "hole_barrier_ev": 2.226, "channel_gap_ev": 1.36}, "definitions": "The barrier for holes is the channel's valence edge less the insulator's, and that for electrons is the insulator's conduction edge less the channel's. By our own rule, the glass's valence edge passes over one filled level for every 20 anions, which in oxides usually puts it 0.2 to 0.7 eV under the highest, and with nitrogen can put it further. Its conduction edge passes over up to as many empty levels that are spread over fewer than ten atoms.", "run_times": ["r²SCAN and HSE06 on the channel in our DFT code, 2 runs (3 to 12 atoms): 17 to 235 s each on 16 vCPUs (AMD EPYC, Intel Xeon).", "melt, quench and vibrations of the glass with PET-MAD, 6 runs (105 atoms): 2,072 to 2,583 s each on 4 vCPUs (AMD EPYC).", "r²SCAN relaxation of the glass in our DFT code, 6 runs (105 atoms): 153 to 570 s each on 16 vCPUs (AMD EPYC, Intel Xeon).", "levels of the glass in our DFT code, once with HSE06 and twice with dielectric-dependent PBE0, 6 runs (105 atoms): 259 to 563 s each on 16 vCPUs (AMD EPYC, Intel Xeon).", "melt and quench of the film with PET-MAD, 16 runs (157 atoms): 2,466 to 3,402 s each on 4 vCPUs (AMD EPYC).", "relaxation of the sheet on the film with PET-MAD and D3, 16 runs (193 atoms): 459 to 888 s each on 4 vCPUs (AMD EPYC, Intel Xeon).", "r²SCAN+rVV10 relaxation of the stack in our DFT code, 15 runs (193 atoms): 101 to 223 s each on 16 vCPUs (AMD EPYC, Intel Xeon).", "r²SCAN+rVV10 relaxation of the stack in our DFT code, with no result as it stopped with an error, 2 runs: 400 to 484 s each on 16 vCPUs (AMD EPYC)."]}